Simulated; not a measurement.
{"formula": "MgV2Se4", "space_group": "C2/m", "property": "dielectric response", "method": {"name": "r²SCAN finite displacements for the vibrations and the Born charges, by forces and Berry phases, and PBEsol+U (U = 2.4 eV on V) perturbation theory for the electronic permittivity, at 0 K, in its magnetic order", "program": "dft", "known_error": "In our tests on magnetic insulators, nearly all with a U, PBEsol's electronic permittivity on its own structures was typically 17% above the measured one (17 crystals, whose mean errors ran from 5 to 40%), and in CrN, where it stood in as it does here, both permittivities were about 35% above those of one measured film."}, "notes": ["The indices and the reflectance, at normal incidence, hold well below the gap and above the vibrations, and the polarisability is by Clausius and Mossotti's relation. A single permittivity is a mean over directions, and the single index and the reflectance follow from the mean electronic permittivity. The principal indices are listed lowest first, and the birefringence is their spread.", "Tensors have x along a and y in the plane of a and b, and a Born tensor is that of the atom at its site's listed position, with a row for each direction of the field. An element's sites are numbered in the structure's order.", "The listed frequencies are harmonic, at Γ and transverse, with each degenerate set given once. Stability away from Γ wasn't calculated.", "The remaining notes are on the crystal's structure and ground state.", "r²SCAN can choose the wrong magnetic order, or give one to a crystal that really has none."], "caution": "Some of these results are doubtful; see the notes after them.", "values": {"static_permittivity": 24.0, "electronic_permittivity": 21.0, "ionic_permittivity": 2.95, "refractive_index": 4.58, "principal_refractive_indices": [3.437, 4.032, 5.91], "birefringence": 2.473, "reflectance_below_the_gap": 0.412, "electronic_polarisability_Å3_per_formula_unit": 29.9, "static_permittivity_tensor": [[15.9, 0, 0], [0, 37.8, 0], [0, 0, 18.2]], "electronic_permittivity_tensor": [[12.4, 0, -1.6], [0, 34.9, 0], [-1.6, 0, 15.6]], "born_charges_e": [{"site": "Mg", "mean": 2.51, "tensor": [[3.23, 0, 1.03], [0, 2.25, 0], [1.07, 0, 2.05]]}, {"site": "V", "mean": 0.79, "tensor": [[0.64, 0, -0.18], [0, 0.53, 0], [0.16, 0, 1.19]]}, {"site": "Se1", "mean": -0.26, "tensor": [[-0.48, 0, -0.43], [0, 0.27, 0], [-0.56, 0, -0.58]]}, {"site": "Se2", "mean": -1.78, "tensor": [[-1.77, 0, 0.1], [0, -1.93, 0], [-0.14, 0, -1.63]]}], "infrared_active_frequencies_cm-1": [124, 132, 167, 188, 197, 224, 235, 257, 320], "permittivity_that_each_adds": [0.0, 0.08, 0.2, 0.8, 0.36, 0.15, 0.38, 0.97, 0.01], "other_optical_frequencies_cm-1": [117, 119, 143, 149, 179, 196, 231, 238, 279], "highest_polar_longitudinal_frequency_cm-1": 321}, "structure": {"cell": {"a": 13.699, "b": 3.697, "c": 6.237, "beta": 114.32}, "sites": [["Mg", "2a", 0, 0, 0], ["V", "4i", 0.2555, 0, 0.2953], ["Se", "4i", 0.1223, 0, 0.4679], ["Se", "4i", 0.3565, 0, 0.0115]], "relaxed_in": "r²SCAN", "starting_structure": "a calculated one from the Alexandria database"}, "ground_state": {"method": "r²SCAN", "program": "dft", "energy_above_hull_meV_per_atom": 11, "magnetic_order": "ferromagnetic"}, "notes_on_the_results": {"notes": ["Perturbation theory here doesn't take r²SCAN with spin, so the electronic permittivity is PBEsol+U's, on the same structure. HSE06 gave no electronic permittivity. The electrons, or their response, did not reach self-consistency. So PBEsol stood in for HSE06, with a U of 2.4 eV on V. In our tests PBEsol+U's value was 8 to 34% above HSE06's in seven magnets, and 81% in one with a narrow gap, so it doesn't compare well with another crystal's in HSE06.", "Of the 2.95 that the ions add to the mean permittivity, 0.97 comes from the vibration at 257 cm⁻¹ (kinetic energy 67% Mg and 24% Se), 0.80 from that at 188 cm⁻¹ (63% Mg and 33% Se) and 0.38 from that at 235 cm⁻¹ (37% Mg, 35% V and 28% Se). The lowest vibration that adds 0.1 or more is at 167 cm⁻¹ (72% Se and 19% Mg), and adds 0.20. The polar vibrations' mean frequency, weighted by what each adds and taken over inverse squares, is 212 cm⁻¹. That leaves out those under 167 cm⁻¹, which together add only 0.08.", "The lowest optical vibration's kinetic energy is 79% Se and 21% V, and the highest one's 66% V, 20% Se and 14% Mg.", "With so narrow a gap the electronic permittivity can be far off.", "The structure's symmetry forbids piezoelectricity.", "For comparison, the crystal was relaxed again and calculated wholly in PBEsol, with a U of 2.4 eV on V. Its volume there is 2.0% smaller. Its gap on the k-mesh is then 0.42 eV. That gives a mean electronic permittivity of 17.32 and a static one of 21.4, with the lowest vibration at 112 cm⁻¹. That relaxation, and any run in PBEsol with phonons or Berry phases, count in this record's times, but not in its values.", "The remaining notes are on the crystal's structure and ground state.", "Without a U, the gap in r²SCAN of a compound with moments on an open d shell can be several times too narrow."]}, "run_times": {"this_property": ["r²SCAN finite-difference Γ-point phonons with their ground state (7 atoms, 288 k-points, spin-polarised): 1.8 min on 16 vCPUs (AMD EPYC).", "r²SCAN single point with Berry-phase polarisation, 15 runs (7 atoms, 600 k-points, spin-polarised): 15 to 74 s each on 16 vCPUs, summing to 9.1 min.", "HSE06 single point (7 atoms, 60 k-points, spin-polarised): 29 s on 16 vCPUs (Intel Xeon).", "HSE06 DFPT permittivity and Born charges with their ground state, stopped by an error, 2 runs (7 atoms, 60 k-points, spin-polarised): 16 to 20 min each on 32 vCPUs (Intel Xeon).", "PBEsol+U single point, 21 runs (7 atoms, spin-polarised): from 3 s (45 k-points, light settings) to 29 s (288 k-points) on 4 vCPUs, summing to 4.1 min.", "PBEsol+U search for the lowest filling of the orbitals, 3 runs (7 atoms, 16 k-points, spin-polarised, light settings): 3 to 7 s each on 4 vCPUs, summing to 15 s.", "PBEsol+U single point with band energies, 2 runs (7 atoms, 288 k-points, spin-polarised): 10 s (bands at 285 k-points) and 14 s (bands at 284 k-points) on 16 vCPUs (AMD EPYC).", "PBEsol+U single point with band energies, 5 runs (7 atoms, 288 k-points, spin-polarised): from 19 s (bands at 71 k-points) to 35 s (bands at 52 k-points) on 4 vCPUs, summing to 2.2 min.", "PBEsol+U DFPT permittivity and Born charges with their ground state (7 atoms, 288 k-points, 600-point k-mesh for the density and further k-points of its own for the field's response, spin-polarised): 5.4 min on 16 vCPUs (Intel Xeon).", "PBEsol+U relaxation (7 atoms, 135 k-points, spin-polarised, 6 steps): 8 s on 16 vCPUs (AMD EPYC).", "PBEsol+U DFPT Γ-point phonons, permittivity and Born charges with their ground state (7 atoms, 288 k-points, 720-point k-mesh for the field's response in a reduced basis, 1,680-point k-mesh for the sum of the electric susceptibility, spin-polarised): 17 min on 16 vCPUs (AMD EPYC).", "Together these used 29 vCPU-hours."]}}